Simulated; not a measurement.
{"formula": "Sr3SnO", "space_group": "Pm-3m", "property": "Seebeck coefficient against doping and temperature", "of": {"carriers": "electrons"}, "method": {"name": "Boltzmann equation at a constant relaxation time, on r²SCAN's bands with spin–orbit coupling and without rVV10", "program": "The DFT code and BoltzTraP2 26.3.1", "known_error": "In our tests on six undoped semimetals at 300 K, it had the wrong sign in four, and missed the measured coefficients by 9 to 177 μV/K. In our tests on 18 doped crystals with gaps under 1 eV in r²SCAN, it missed 76 measured coefficients by 24 μV/K in the median, and nine in ten by under 100."}, "notes": ["BoltzTraP2 interpolated the bands from 73 k-points that symmetry leaves distinct, and misses further points near the edges by about 2 meV.", "Each mass is that of one parabolic band with as many electrons and the same conductivity or Seebeck coefficient. Those are of the electrons alone, and count the undoped crystal's own among them.", "While one sign of carrier conducts, the coefficient depends on how the relaxation time changes with energy, and not on its length. The second set of values has scattering in proportion to the density of states, which in doped crystals missed measurements by more, nearly always falling short, and sometimes had the wrong sign.", "Doping only moves the Fermi level in the static crystal's bands, which is crude at 10²¹ per cm³. Phonon drag and polarons are left out, and whether the crystal can be so doped or so heated isn't calculated."], "caution": "Some of these results are doubtful; see the notes after them.", "values": {"net_doping_per_cm3": [1e+18, 1e+19, 1e+20, 1e+21], "seebeck_coefficient_microvolt_per_K": {"300 K": [-66, -119, -51, null], "600 K": [-12, -85, -96, null], "900 K": [7, -30, -122, null]}, "seebeck_coefficient_with_scattering_by_density_of_states_microvolt_per_K": {"300 K": [-22, -27, -8, null], "600 K": [23, 1, -16, null], "900 K": [28, 21, -14, null]}, "conductivity_over_relaxation_time_1e18_per_ohm_m_s": {"300 K": [1.1, 2.6, 12, null], "600 K": [2.7, 3.1, 11, null], "900 K": [5.0, 5.0, 10, null]}, "undoped_seebeck_coefficient_microvolt_per_K": {"300 K": -24, "600 K": -2, "900 K": 11}, "undoped_seebeck_coefficient_with_scattering_by_density_of_states_microvolt_per_K": {"300 K": -3, "600 K": 26, "900 K": 29}, "undoped_conductivity_over_relaxation_time_1e18_per_ohm_m_s": {"300 K": 0.99, "600 K": 2.7, "900 K": 5.0}, "undoped_carriers_of_each_sign_per_cm3": {"300 K": 1.6e+18, "600 K": 7.2e+18, "900 K": 1.8e+19}, "fermi_level_above_the_conduction_band_bottom_eV": {"300 K": [0.0, 0.05, 0.2, null], "600 K": [-0.01, 0.02, 0.18, null], "900 K": [-0.03, 0.0, 0.14, null]}, "conductivity_mass_in_electron_masses": {"300 K": [0.086, 0.11, 0.24, null], "600 K": [0.16, 0.17, 0.26, null], "900 K": [0.23, 0.23, 0.29, null]}, "seebeck_mass_in_electron_masses": {"300 K": [0.21, 0.24, 0.37, null], "600 K": [0.29, 0.3, 0.38, null], "900 K": [0.36, 0.36, 0.41, null]}, "highest_power_factor_over_relaxation_time_1e10_W_per_m_K2_s": {"300 K": 3.8, "600 K": 10, "900 K": 18}, "doping_at_that_power_factor_per_cm3": {"300 K": 2e+19, "600 K": 9e+19, "900 K": 3e+20}, "seebeck_coefficient_at_that_power_factor_microvolt_per_K": {"300 K": -101, "600 K": -101, "900 K": -95}, "with_a_coefficient_of_at_least_100_microvolt_per_K": {"highest_power_factor_over_relaxation_time_1e10_W_per_m_K2_s": {"900 K": 18}, "doping_at_that_power_factor_per_cm3": {"900 K": 2e+20}, "seebeck_coefficient_at_that_power_factor_microvolt_per_K": {"900 K": -100}}, "gap_of_these_bands_eV": 0.02}, "structure": {"cell": {"a": 5.122}, "sites": [["Sr", "3c", 0, 0.5, 0.5], ["Sn", "1a", 0, 0, 0], ["O", "1b", 0.5, 0.5, 0.5]], "relaxed_in": "r²SCAN+rVV10", "starting_structure": "a calculated one from the Materials Project"}, "ground_state": {"method": "r²SCAN+rVV10", "program": "dft", "energy_above_hull_meV_per_atom": 0, "magnetic_order": "none"}, "notes_on_the_results": {"notes": ["The undoped crystal's own electrons and holes change the coefficient by 10 μV/K or more up to 10¹⁹ per cm³ at 300 K, up to 10¹⁹ at 600 K and up to 10²⁰ at 900 K, and the second set's often at heavier doping and lower temperature too. Those values, of which some even have their sign reversed, hang on the gap, and on giving electrons and holes the same relaxation time. r²SCAN usually makes a gap too narrow. HSE06 gives these bands no gap.", "The bands have a gap of 0.02 eV, against a gap or overlap of under 0.05 eV without spin–orbit coupling. A narrow gap or an overlap can change much with the method, and these results with it.", "Within 0.3 eV of their bottom, the conduction bands have minima at a point near k = (0.06, 0, 0) (6 valleys). Here k is in the reciprocal axes of the conventional cell. Valleys with a barrier of under 15 meV between them count as one.", "If the real crystal has a gap, even HSE06 may leave it too narrow or closed, since the structure was relaxed without one, which can move the bonds that set it.", "The undoped values hang on the gap, and the coefficient above all on the assumption that electrons and holes have the same relaxation time. At 600 K the two sets disagree even in its sign, so the bands alone don't settle it.", "A null Seebeck coefficient at one doping is where the Fermi level would lie over 0.5 eV beyond the gap, which wasn't calculated.", "The highest power factor is sought among the dopings of 10¹⁷ to 10²¹ per cm³ that give the coefficient the carriers' own sign, and leave the Fermi level within 0.5 eV of the gap. At 900 K its coefficient is under 100 μV/K in size, so the carriers' own conduction of heat would leave a poor thermoelectric.", "The remaining notes are on the crystal's structure and ground state.", "The ground state's bands, in r²SCAN+rVV10, touch or overlap only slightly, and that functional can close a real gap."]}, "run_times": {"this_property": ["r²SCAN single point, 2 runs (5 atoms): 2 s (5×5×5 k-mesh) and 3 s (686 k-points) on 4 vCPUs (AMD EPYC).", "r²SCAN single point with band energies, 3 runs (5 atoms, 500 k-points): from 3 s (bands at 2 k-points) to 25 s (bands at 204 k-points) on 4 vCPUs, summing to 40 s.", "r²SCAN+SOC single point with band energies, 2 runs (5 atoms, 500 k-points): 19 s (bands at 18 k-points) and 21 s (bands at 20 k-points) on 4 vCPUs (AMD EPYC).", "r²SCAN+SOC single point with band energies, 2 runs (5 atoms, 500 k-points): 11 s (bands at 34 k-points) and 12 s (bands at 25 k-points) on 16 vCPUs (AMD EPYC).", "BoltzTraP2, band interpolation and Boltzmann transport (5 atoms, 8 bands, 73 irreducible k-points): 8 s on 4 vCPUs (Intel Xeon).", "BoltzTraP2, band interpolation and search for valleys (5 atoms, 8 bands, 73 irreducible k-points): 7 s on 4 vCPUs (Intel Xeon).", "Together these used 13 vCPU-minutes."]}}